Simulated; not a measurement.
{"material": "amorphous SiO₂/largely crystalline HfO₂ with an oxide layer of 75% Al and 25% P", "family": "dipole layers between amorphous silica and largely crystalline hafnia", "design": {"dopant": "Al", "codopant": "P", "share": 25}, "added_cations_1e14_per_cm2": {"Al": 5.44, "P": 1.81}, "method": "Learned potentials made this structure. NEP89 quenched the two films, and PET-MAD relaxed them, and then, with every mass set to 25 u, melted the middle of the stack at 5000 K, held it at 3200 K for 4.5 ps, cooled it to 1400 K in 9 ps and then to 100 K, and relaxed it. r²SCAN at 500 eV (PAW, Γ point, dipole correction) then relaxed it for up to 12 steps, towards 0.12 eV/Å. Atoms tagged 0 stayed where the potentials put them, and those tagged 2 moved as one body. The undoped stacks' and crystalline oxides' values were calculated beforehand in the DFT code, with the same PAW files. A threshold shift is the vacuum step of a blank, which is the same stack with a layer of HfO₂, less this stack's. In trials with P alone, no chain of bonds joined the silica to the hafnia in 3 of 16 cells. The shift of such a cell is that of two separate faces with the oxide between them, and not of a bonded gate stack.", "check_against_measurements": "This method missed its check: for six elements, differences between mean shifts were 0.32 V off, where 0.25 was allowed and predicting no change gives 0.44. That supports a large change's direction, and not its size. The other quantities are unchecked. Measured with Al alone, in other stacks: +40 mV for each 10¹⁴/cm² (Suarez-Segovia et al., IEEE Electron Device Letters), and +0.12 V for 0.56 nm of its oxide (Zheng et al., IEEE Transactions on Electron Devices, 2022). No measured shift was compared for P.", "limits": "There is no silicon channel, gate metal or fixed charge, and the layer was put at the interface by hand. The potentials have no explicit long-range electrostatics. PET-MAD's energies favour large dipoles more than r²SCAN's do, so it probably exaggerates differences between layers. The slab's free faces can set its gap. The melt's height is fixed by an assumed volume for each oxide, which the added thickness mostly repeats.", "note": "This is one small glass. Its step scatters from glass to glass by 0.6 to 1.2 V, depending on the layer, so only the mean of many is a prediction. A state's shares are as the DFT code divides it among the atoms, and another division would give other shares.", "zero_of_the_shifts": "The blank only adds HfO₂ to HfO₂, which should shift nothing, yet its vacuum step lies 0.26 ± 0.05 V from that of the stack with no layer, for an unknown cause. So the zero of these shifts is unsure by about that much, and those from the blank were mostly more negative than the measured ones.", "threshold_shift_of_all_cells_V": {"mean": 0.041, "standard_error": 0.094, "cells": 127, "mean_from_the_stack_with_no_layer": 0.302}, "r2SCAN": {"vacuum_step_hafnia_less_silica_eV": -1.239, "slab_gap_eV": 4.221, "highest_filled_state_shares": {"O": 0.94, "Si": 0.0, "Hf": 0.05, "Al": 0.0, "P": 0.0}, "lowest_empty_state_shares": {"O": 0.4, "Si": 0.0, "Hf": 0.59, "Al": 0.0, "P": 0.0}, "threshold_shift_V": -0.421, "largest_force_left_eV_per_angstrom": 0.112, "dopants": {"Al": {"effective_coordination_number": 4.1, "oxygen_bond_angstrom": 1.755, "share_of_its_oxygens_on_Si": 0.26, "share_of_its_oxygens_on_Hf": 0.7}, "P": {"effective_coordination_number": 3.98, "oxygen_bond_angstrom": 1.53, "share_of_its_oxygens_on_Si": 0.25, "share_of_its_oxygens_on_Hf": 0.38}}, "Si_O_Si_bridges": 43, "oxygens_on_one_Si": 10, "O_O_bonds": 0}, "structure_from_the_learned_potentials": {"cell_angstrom": [10.5, 10.5, 29.0], "elements": "O O O O O O Si O O O O Si O Si O O O O O O Si Si O O O Si O O Si Si O O Si O O O Si Si O O O Si O Si O Si O O O O O Si Si Si O O Si Si O Si O Si O Si O O O Si O O O Si O Hf Hf O O Hf O Hf Hf O O Hf O O Hf O O O O O Hf Hf Hf O O O O O O Hf O Hf O O O Hf O Hf O Hf Hf Hf O O Hf O O O O O O Hf O O O O O O O O Hf O O O Hf Hf O O Hf Hf O O O O Al O Al O O P O O O O O O P O Al Al Al O Al O", "tags": "0111001010010010101010111001010000101100101101000110011100100100110111011222112211222222211111112221222212221112211111212111122211211221212221111111111111111111111111", "positions_angstrom": [[5.513, 0.102, 5.696], [10.049, 0.66, 10.134], [10.245, 1.277, 14.975], [6.4, 7.114, 10.309], [1.048, 9.253, 6.459], [4.401, 6.578, 8.584], [4.396, 3.274, 9.845], [0.268, 1.223, 5.654], [4.408, 1.803, 10.514], [9.171, 1.807, 7.64], [7.974, 6.078, 5.526], [6.088, 4.682, 12.276], [6.774, 4.021, 6.505], [9.333, 6.546, 8.268], [6.346, 1.67, 12.331], [2.059, 8.61, 8.773], [2.912, 9.177, 14.235], [5.366, 3.629, 8.586], [9.068, 6.619, 9.907], [2.837, 3.448, 9.146], [5.138, 7.686, 9.506], [8.251, 4.642, 6.305], [0.17, 6.168, 12.929], [1.361, 7.351, 15.361], [5.218, 5.869, 12.97], [6.03, 10.327, 8.71], [4.247, 4.987, 6.542], [6.263, 0.066, 10.278], [10.263, 1.562, 8.793], [2.402, 8.46, 10.352], [8.074, 7.434, 7.713], [4.642, 2.486, 6.287], [9.298, 1.867, 6.02], [9.106, 3.44, 5.583], [0.226, 0.553, 12.68], [2.879, 0.58, 6.194], [5.358, 0.838, 11.417], [1.425, 5.876, 12.002], [4.71, 0.629, 8.169], [7.489, 8.835, 5.599], [5.028, 4.13, 11.138], [4.408, 0.924, 6.579], [1.792, 7.152, 11.07], [0.836, 0.577, 11.161], [7.22, 0.104, 7.656], [3.948, 5.732, 13.944], [5.75, 8.758, 8.472], [9.016, 5.047, 7.694], [2.831, 7.26, 6.638], [1.68, 1.945, 10.993], [1.766, 9.781, 11.033], [1.318, 0.357, 6.575], [1.547, 7.996, 7.365], [1.514, 3.308, 10.109], [9.0, 2.331, 12.971], [1.292, 4.616, 11.005], [7.268, 7.373, 6.28], [4.265, 6.544, 6.962], [4.495, 10.343, 12.365], [5.257, 3.793, 6.974], [1.049, 0.831, 8.112], [2.799, 8.052, 15.413], [5.643, 7.14, 6.32], [7.098, 10.354, 6.044], [7.452, 5.151, 11.521], [4.019, 8.341, 10.48], [0.276, 7.023, 7.648], [3.893, 10.431, 13.895], [2.628, 5.45, 13.053], [0.192, 3.071, 9.221], [8.124, 0.929, 5.382], [7.793, 6.625, 10.944], [9.662, 7.411, 18.876], [0.438, 1.996, 23.187], [0.439, 7.251, 23.185], [5.691, 3.149, 23.609], [10.088, 10.194, 17.63], [6.432, 3.355, 18.643], [9.192, 8.4, 23.61], [9.189, 9.836, 22.081], [0.544, 0.655, 19.303], [9.4, 10.097, 19.985], [2.183, 8.398, 23.611], [7.438, 7.252, 23.19], [7.438, 0.746, 21.601], [3.938, 0.746, 21.598], [2.189, 4.585, 22.088], [5.689, 8.4, 23.618], [9.189, 5.958, 23.559], [5.952, 4.924, 19.882], [7.492, 10.165, 16.818], [5.032, 7.209, 18.931], [7.615, 6.507, 19.421], [2.427, 2.968, 14.641], [6.6, 0.033, 18.692], [0.386, 4.919, 17.978], [7.442, 3.473, 21.794], [3.938, 5.998, 21.603], [0.442, 5.989, 21.606], [9.114, 5.182, 20.001], [0.44, 3.463, 21.796], [3.938, 7.249, 23.19], [5.686, 0.708, 23.555], [2.187, 9.834, 22.08], [2.118, 2.032, 19.45], [0.438, 8.713, 21.787], [2.191, 5.956, 23.56], [5.69, 4.589, 22.084], [4.348, 3.261, 18.63], [3.708, 8.703, 18.762], [7.456, 8.581, 18.893], [5.688, 9.837, 22.086], [9.192, 4.587, 22.087], [7.51, 5.013, 15.72], [7.491, 5.591, 17.67], [8.743, 3.45, 16.224], [1.866, 3.442, 17.996], [5.257, 9.757, 20.035], [2.186, 3.145, 23.616], [7.743, 1.82, 18.19], [3.939, 3.472, 21.799], [2.106, 4.653, 19.914], [2.39, 7.169, 19.346], [3.906, 5.625, 19.346], [6.008, 3.812, 16.646], [9.187, 0.706, 23.554], [3.939, 8.72, 21.801], [0.438, 0.739, 21.602], [7.521, 1.372, 15.017], [0.122, 2.133, 17.944], [7.437, 5.999, 21.606], [3.275, 5.118, 17.477], [3.993, 1.26, 19.564], [9.189, 3.148, 23.614], [5.687, 5.958, 23.558], [3.134, 2.54, 16.529], [7.439, 2.002, 23.183], [0.529, 6.124, 19.534], [7.438, 8.72, 21.799], [2.187, 0.704, 23.552], [3.938, 1.998, 23.184], [8.992, 1.307, 16.649], [2.311, 10.034, 19.729], [8.039, 7.599, 12.255], [5.923, 1.782, 19.783], [4.681, 0.192, 17.97], [4.271, 3.894, 16.658], [6.722, 3.946, 13.666], [6.691, 10.332, 15.238], [1.127, 3.739, 15.942], [3.163, 8.578, 16.893], [7.907, 7.888, 13.79], [7.077, 9.136, 13.986], [9.31, 8.165, 14.314], [3.934, 6.931, 14.986], [9.49, 5.741, 15.514], [0.817, 2.909, 13.41], [7.269, 6.694, 14.534], [10.296, 1.786, 13.539], [5.022, 0.019, 15.018], [7.355, 2.281, 13.542], [9.145, 9.032, 18.584], [10.465, 6.854, 14.513], [3.009, 1.284, 13.93], [10.175, 4.457, 16.452], [3.997, 4.323, 14.831]]}, "structure_after_r2SCAN": {"cell_angstrom": [10.5, 10.5, 29.0], "elements": "O O O O O O Si O O O O Si O Si O O O O O O Si Si O O O Si O O Si Si O O Si O O O Si Si O O O Si O Si O Si O O O O O Si Si Si O O Si Si O Si O Si O Si O O O Si O O O Si O Hf Hf O O Hf O Hf Hf O O Hf O O Hf O O O O O Hf Hf Hf O O O O O O Hf O Hf O O O Hf O Hf O Hf Hf Hf O O Hf O O O O O O Hf O O O O O O O O Hf O O O Hf Hf O O Hf Hf O O O O Al O Al O O P O O O O O O P O Al Al Al O Al O", "tags": "0111001010010010101010111001010000101100101101000110011100100100110111011222112211222222211111112221222212221112211111212111122211211221212221111111111111111111111111", "positions_angstrom": [[5.513, 0.102, 5.696], [10.034, 0.649, 10.119], [10.284, 1.522, 14.874], [6.389, 7.093, 10.25], [1.048, 9.253, 6.459], [4.401, 6.578, 8.584], [4.383, 3.3, 9.824], [0.268, 1.223, 5.654], [4.416, 1.835, 10.472], [9.171, 1.807, 7.64], [7.974, 6.078, 5.526], [6.042, 4.798, 12.188], [6.774, 4.021, 6.505], [9.333, 6.546, 8.268], [6.394, 1.817, 12.213], [2.059, 8.61, 8.773], [2.747, 9.639, 14.148], [5.366, 3.629, 8.586], [9.09, 6.646, 9.897], [2.837, 3.448, 9.146], [5.125, 7.697, 9.494], [8.251, 4.642, 6.305], [0.144, 6.253, 12.821], [1.296, 7.635, 15.135], [5.166, 6.038, 12.779], [6.03, 10.327, 8.71], [4.247, 4.987, 6.542], [6.292, 0.093, 10.264], [10.263, 1.562, 8.793], [2.42, 8.478, 10.346], [8.074, 7.434, 7.713], [4.642, 2.486, 6.287], [9.298, 1.867, 6.02], [9.106, 3.44, 5.583], [0.216, 0.656, 12.645], [2.879, 0.58, 6.194], [5.403, 0.918, 11.371], [1.406, 5.879, 11.944], [4.71, 0.629, 8.169], [7.489, 8.835, 5.599], [4.976, 4.193, 11.098], [4.408, 0.924, 6.579], [1.896, 7.133, 11.059], [0.829, 0.578, 11.136], [7.22, 0.104, 7.656], [3.936, 5.965, 13.809], [5.75, 8.758, 8.472], [9.016, 5.047, 7.694], [2.831, 7.26, 6.638], [1.695, 1.921, 10.918], [1.728, 9.756, 11.048], [1.318, 0.357, 6.575], [1.547, 7.996, 7.365], [1.507, 3.304, 10.08], [9.023, 2.491, 12.849], [1.272, 4.632, 10.944], [7.268, 7.373, 6.28], [4.265, 6.544, 6.962], [4.536, 10.455, 12.332], [5.257, 3.793, 6.974], [1.049, 0.831, 8.112], [2.701, 8.388, 15.187], [5.643, 7.14, 6.32], [7.098, 10.354, 6.044], [7.451, 5.211, 11.481], [4.039, 8.402, 10.466], [0.276, 7.023, 7.648], [3.899, 10.744, 13.819], [2.586, 5.382, 13.038], [0.18, 3.075, 9.204], [8.124, 0.929, 5.382], [7.792, 6.677, 10.893], [9.61, 7.706, 18.598], [0.373, 2.302, 22.928], [0.374, 7.557, 22.926], [5.626, 3.456, 23.35], [10.132, 10.46, 17.412], [6.446, 3.629, 18.479], [9.127, 8.707, 23.351], [9.124, 10.142, 21.823], [0.5, 0.937, 19.07], [9.286, 10.404, 19.705], [2.118, 8.705, 23.353], [7.373, 7.559, 22.932], [7.373, 1.053, 21.342], [3.873, 1.053, 21.34], [2.124, 4.892, 21.83], [5.624, 8.707, 23.359], [9.124, 6.265, 23.3], [5.874, 5.228, 19.655], [7.563, 10.351, 16.696], [4.972, 7.508, 18.671], [7.561, 6.793, 19.192], [2.465, 3.361, 14.409], [6.598, 0.314, 18.548], [0.322, 5.202, 17.731], [7.377, 3.779, 21.535], [3.873, 6.304, 21.345], [0.376, 6.296, 21.347], [9.06, 5.46, 19.749], [0.375, 3.77, 21.538], [3.873, 7.555, 22.931], [5.62, 1.015, 23.297], [2.122, 10.14, 21.821], [2.09, 2.307, 19.17], [0.373, 9.02, 21.528], [2.126, 6.263, 23.301], [5.625, 4.896, 21.826], [4.361, 3.511, 18.384], [3.655, 8.991, 18.532], [7.392, 8.828, 18.717], [5.623, 10.144, 21.827], [9.127, 4.894, 21.829], [7.445, 5.217, 15.543], [7.421, 5.826, 17.471], [8.715, 3.678, 15.997], [1.805, 3.738, 17.758], [5.19, 10.051, 19.801], [2.121, 3.452, 23.358], [7.719, 2.08, 18.009], [3.874, 3.778, 21.54], [2.044, 4.944, 19.658], [2.335, 7.466, 19.113], [3.85, 5.938, 19.112], [6.025, 3.978, 16.49], [9.122, 1.012, 23.295], [3.874, 9.027, 21.542], [0.373, 1.046, 21.343], [7.529, 1.545, 14.886], [0.049, 2.442, 17.747], [7.372, 6.306, 21.347], [3.258, 5.371, 17.269], [3.969, 1.548, 19.303], [9.124, 3.455, 23.355], [5.622, 6.265, 23.299], [3.069, 2.825, 16.307], [7.374, 2.309, 22.924], [0.467, 6.424, 19.27], [7.373, 9.027, 21.54], [2.122, 1.01, 23.294], [3.872, 2.305, 22.926], [8.994, 1.562, 16.485], [2.259, 10.319, 19.496], [7.986, 7.744, 12.128], [5.881, 2.069, 19.606], [4.706, 0.482, 17.737], [4.284, 4.089, 16.547], [6.666, 4.091, 13.586], [6.695, 10.519, 15.132], [1.096, 4.064, 15.677], [3.107, 8.834, 16.677], [7.844, 8.089, 13.649], [7.042, 9.356, 13.831], [9.256, 8.366, 14.137], [3.832, 7.325, 14.61], [9.406, 5.988, 15.331], [0.854, 3.046, 13.204], [7.171, 6.919, 14.39], [10.324, 1.956, 13.421], [5.021, 0.199, 14.952], [7.38, 2.456, 13.422], [9.066, 9.322, 18.284], [10.405, 7.062, 14.343], [3.226, 1.715, 13.727], [10.124, 4.7, 16.219], [4.102, 4.662, 14.788]]}, "run_times": ["melt and quench of 2 cells with the learned potential PET-MAD, 64 runs (166 atoms): 2,057 to 5,194 s each on 4 vCPUs (AMD EPYC, Intel Xeon).", "r²SCAN relaxation, 127 runs (166 atoms): 99 to 726 s each on 16 vCPUs (AMD EPYC, Intel Xeon).", "HSE06 single point, 4 runs (166 atoms): 439 to 823 s each on 16 vCPUs (AMD EPYC, Intel Xeon)."]}